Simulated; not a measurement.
{"series": "recombinative desorption, as the cover of the other sites changes (reaction: Cl* + H* → HCl(g); crystal: Si₀.₇₅Ge₀.₂₅; face: (001)-2×1; strain: that of growth on Si; at the two atoms of one dimer (Si–Cl and Si–H))", "what_changes": "the cover of the other sites", "about": "These values are gathered from the members' own records, and the series may have further members that aren't given here. A pair of members is compared in the methods that have both. The methods disagree on it if two put it in opposite orders, each by more than any stated margin, and it's otherwise too close to tell if one is within that margin. Signs are counted likewise. A percentage is null where the mean size is within the margin. Agreement between methods doesn't show that they're right.", "quantities": [{"quantity": "the largest rise on the whole way from the reactants to the products, any desorption included, in eV", "methods_and_checks": [{"for": ["H"], "about": "Plane-wave PAW DFT on slabs in the DFT code, with no zero-point terms. A learned potential proposed the structures, r²SCAN+rVV10 converged them, and any other method is a single point on those. This sort of step missed our check against measurements. Against 6 measured barriers to the desorption of H₂ from Si, Ge and diamond, and of HCl and HBr from Ge, with zero-point terms added and the lowest of our mechanisms for each, r²SCAN+rVV10 was off by 0.33 eV on average (15% of their mean size), and too high in 4. On the same structures the error was 0.34 eV (15%) in HSE06-D3(BJ), 0.43 eV (19%) in rev-vdW-DF2, 0.49 eV (21%) in RPBE. Of 8 differences over 0.3 eV between those cases, r²SCAN+rVV10 had the right sign in 8, and was off by 0.63 eV (39%) on average. Most of the references rest on desorption peaks with an assumed prefactor, and are uncertain by about 15%. The largest misses, on diamond, are each for one mechanism. RPBE has no dispersion term, so can put a state that dispersion binds, as it does a large adsorbed molecule, far too high. The methods' agreement is therefore also counted without it. A value “on a cluster” is a hybrid's on the slab, corrected to the named method on a cluster that is cut from it, and so isn't independent of that hybrid's."}, {"for": ["none"], "about": "Plane-wave PAW DFT on slabs in the DFT code, with no zero-point terms. A learned potential proposed the structures, r²SCAN+rVV10 converged them, and any other method is a single point on those. This sort of step missed our check against measurements. Against 6 measured barriers to the desorption of H₂ from Si, Ge and diamond, and of HCl and HBr from Ge, with zero-point terms added and the lowest of our mechanisms for each, r²SCAN+rVV10 was off by 0.33 eV on average (15% of their mean size), and too high in 4. On the same structures the error was 0.34 eV (15%) in HSE06-D3(BJ), 0.43 eV (19%) in rev-vdW-DF2, 0.49 eV (21%) in RPBE. Of 8 differences over 0.3 eV between those cases, r²SCAN+rVV10 had the right sign in 8, and was off by 0.63 eV (39%) on average. Most of the references rest on desorption peaks with an assumed prefactor, and are uncertain by about 15%. The largest misses, on diamond, are each for one mechanism. RPBE has no dispersion term, so can put a state that dispersion binds, as it does a large adsorbed molecule, far too high. The methods' agreement is therefore also counted without it."}], "members": [{"member": "H", "note": "Its own record lists a doubt.", "r²SCAN+rVV10": 3.04, "CCSD(T) on a cluster": 3.02, "HSE06-D3(BJ)": 2.98, "rev-vdW-DF2": 2.76, "RPBE": 2.5, "ωB97M-V": 3.15}, {"member": "none", "note": "No saddle was found. Its own record lists a doubt.", "r²SCAN+rVV10": 2.86, "HSE06-D3(BJ)": 2.78, "rev-vdW-DF2": 2.58, "RPBE": 2.24}], "agreement": {"margin": 0.03, "all methods but CCSD(T) on a cluster and RPBE": {"on_each_member's_sign": {"agree": 2, "disagree": 0}, "on_each_pair's_order": {"agree": 1, "disagree": 0}}, "all methods": {"on_each_member's_sign": {"agree": 2, "disagree": 0}, "on_each_pair's_order": {"agree": 1, "disagree": 0}}, "HSE06-D3(BJ) against r²SCAN+rVV10": {"on_each_member's_sign": {"agree": 2, "disagree": 0}, "on_each_pair's_order": {"agree": 1, "disagree": 0}, "mean_difference": -0.07, "mean_absolute_difference_as_percent_of_the_mean_size": 2.4, "mean_absolute_difference_in_changes_between_members_as_percent_of_their_mean_size": 11.1}, "rev-vdW-DF2 against r²SCAN+rVV10": {"on_each_member's_sign": {"agree": 2, "disagree": 0}, "on_each_pair's_order": {"agree": 1, "disagree": 0}, "mean_difference": -0.28, "mean_absolute_difference_as_percent_of_the_mean_size": 9.5, "mean_absolute_difference_in_changes_between_members_as_percent_of_their_mean_size": 0.0}, "RPBE against r²SCAN+rVV10": {"on_each_member's_sign": {"agree": 2, "disagree": 0}, "on_each_pair's_order": {"agree": 1, "disagree": 0}, "mean_difference": -0.58, "mean_absolute_difference_as_percent_of_the_mean_size": 19.7, "mean_absolute_difference_in_changes_between_members_as_percent_of_their_mean_size": 44.4}}}, {"quantity": "the reaction energy, in eV", "methods_and_checks": [{"for": ["H"], "about": "Plane-wave PAW DFT on slabs in the DFT code, with no zero-point terms. A learned potential proposed the structures, r²SCAN+rVV10 converged them, and any other method is a single point on those. This sort of step missed our check against measurements. Against 6 measured barriers to the desorption of H₂ from Si, Ge and diamond, and of HCl and HBr from Ge, with zero-point terms added and the lowest of our mechanisms for each, r²SCAN+rVV10 was off by 0.33 eV on average (15% of their mean size), and too high in 4. On the same structures the error was 0.34 eV (15%) in HSE06-D3(BJ), 0.43 eV (19%) in rev-vdW-DF2, 0.49 eV (21%) in RPBE. Of 8 differences over 0.3 eV between those cases, r²SCAN+rVV10 had the right sign in 8, and was off by 0.63 eV (39%) on average. Most of the references rest on desorption peaks with an assumed prefactor, and are uncertain by about 15%. The largest misses, on diamond, are each for one mechanism. RPBE has no dispersion term, so can put a state that dispersion binds, as it does a large adsorbed molecule, far too high. The methods' agreement is therefore also counted without it. A value “on a cluster” is a hybrid's on the slab, corrected to the named method on a cluster that is cut from it, and so isn't independent of that hybrid's."}, {"for": ["none"], "about": "Plane-wave PAW DFT on slabs in the DFT code, with no zero-point terms. A learned potential proposed the structures, r²SCAN+rVV10 converged them, and any other method is a single point on those. This sort of step missed our check against measurements. Against 6 measured barriers to the desorption of H₂ from Si, Ge and diamond, and of HCl and HBr from Ge, with zero-point terms added and the lowest of our mechanisms for each, r²SCAN+rVV10 was off by 0.33 eV on average (15% of their mean size), and too high in 4. On the same structures the error was 0.34 eV (15%) in HSE06-D3(BJ), 0.43 eV (19%) in rev-vdW-DF2, 0.49 eV (21%) in RPBE. Of 8 differences over 0.3 eV between those cases, r²SCAN+rVV10 had the right sign in 8, and was off by 0.63 eV (39%) on average. Most of the references rest on desorption peaks with an assumed prefactor, and are uncertain by about 15%. The largest misses, on diamond, are each for one mechanism. RPBE has no dispersion term, so can put a state that dispersion binds, as it does a large adsorbed molecule, far too high. The methods' agreement is therefore also counted without it."}], "members": [{"member": "H", "note": "Its own record lists a doubt.", "r²SCAN+rVV10": 3.04, "CCSD(T) on a cluster": 3.02, "HSE06-D3(BJ)": 2.98, "rev-vdW-DF2": 2.76, "RPBE": 2.45, "ωB97M-V": 3.15}, {"member": "none", "note": "Its own record lists a doubt.", "r²SCAN+rVV10": 2.86, "HSE06-D3(BJ)": 2.78, "rev-vdW-DF2": 2.58, "RPBE": 2.24}], "agreement": {"margin": 0.03, "all methods but CCSD(T) on a cluster and RPBE": {"on_each_member's_sign": {"agree": 2, "disagree": 0}, "on_each_pair's_order": {"agree": 1, "disagree": 0}}, "all methods": {"on_each_member's_sign": {"agree": 2, "disagree": 0}, "on_each_pair's_order": {"agree": 1, "disagree": 0}}, "HSE06-D3(BJ) against r²SCAN+rVV10": {"on_each_member's_sign": {"agree": 2, "disagree": 0}, "on_each_pair's_order": {"agree": 1, "disagree": 0}, "mean_difference": -0.07, "mean_absolute_difference_as_percent_of_the_mean_size": 2.4, "mean_absolute_difference_in_changes_between_members_as_percent_of_their_mean_size": 11.1}, "rev-vdW-DF2 against r²SCAN+rVV10": {"on_each_member's_sign": {"agree": 2, "disagree": 0}, "on_each_pair's_order": {"agree": 1, "disagree": 0}, "mean_difference": -0.28, "mean_absolute_difference_as_percent_of_the_mean_size": 9.5, "mean_absolute_difference_in_changes_between_members_as_percent_of_their_mean_size": 0.0}, "RPBE against r²SCAN+rVV10": {"on_each_member's_sign": {"agree": 2, "disagree": 0}, "on_each_pair's_order": {"agree": 1, "disagree": 0}, "mean_difference": -0.605, "mean_absolute_difference_as_percent_of_the_mean_size": 20.5, "mean_absolute_difference_in_changes_between_members_as_percent_of_their_mean_size": 16.7}}}]}